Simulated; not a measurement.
{"title": "On α-AlF₃(01-12) at its sixfold site, one Al atom takes 1 acnac in exchange for the surface's halide", "sort": "ligand exchange", "process": "A model of a step in thermal atomic layer etching. Materials and reagents are varied systematically, so this pair needn't be a known or workable etch.", "surface": "α-AlF₃(01-12) at its sixfold site. The reacting atom is one of the top Al atoms, chosen for its bonds to F. It starts with 6 F as neighbours, of which 1 F is terminal.", "notation": "Each energy is that of its equation's right side less the left, so it's negative where energy is released. What isn't in square brackets is a gas. acnac is 4-iminopent-2-en-2-olate.", "series": [{"series": "On fluorides and fluorinated surfaces, a metal atom takes 1 acnac in exchange for the surface's halide", "what_changes": "the surface", "here": "α-AlF₃(01-12) at its sixfold site"}, {"series": "On surfaces of AlF₃, a metal atom takes 1 acnac in exchange for the surface's halide", "what_changes": "the face or the site", "here": "α-AlF₃(01-12) at its sixfold site"}, {"series": "On α-AlF₃(01-12) at its sixfold site, one Al atom takes 1 of an anionic ligand in exchange for the surface's halide", "what_changes": "the ligand", "here": "acnac"}, {"series": "On α-AlF₃(01-12) at its sixfold site, one Al atom takes one acnac after another", "what_changes": "their number", "here": 1}], "method": {"slab": "The slab was cut from the crystal, at r²SCAN+rVV10's lattice, as a stoichiometric and nonpolar one whose ending the learned potential PET-MAD chose. Both its sides were relaxed in r²SCAN+rVV10 before its lowest atoms were held. For this record DFT relaxed all but the 56 held atoms of the slab's 192 (Al₄₈F₁₄₄), in a periodic cell of 13.87 by 13.87 Å at 88° (1.92 nm²) that is 30 Å high.", "dft": "Plane-wave PAW DFT in our DFT code, with a cutoff of 570 eV (around which the plane waves fade out), the Γ point alone, Gaussian smearing of 0.02 eV and a dipole correction. Each gas is one molecule in a box, at the same cutoff. Structures were converged on r²SCAN+rVV10's own forces, to 0.03 eV/Å unless a doubt says otherwise, by our optimiser, in which a learned potential only chooses the next point. Each energy is then a single point with a search for lower electronic states, magnetic ones included. The values in HSE06-D3(BJ), rev-vdW-DF2, RPBE and ωB97M-V are such single points on r²SCAN+rVV10's structures, and not those methods' own minima or saddles. RPBE has no dispersion term, so can put a state that dispersion binds, as it does a large adsorbed molecule, far too high.", "search": "Each changed surface was searched with the potential PET-MAD-S 1.6, learned from r²SCAN without spin, with D3(BJ) added, in 144 to 480 relaxations from random starts, short hot dynamics, ligands placed anew and hops of anions. Only forms in which every ligand is whole and bonded to the reacting atom, and no other metal atom has moved by over 1.6 Å, were counted. Those counts include a deeper search, from new starts and with more moves of anions, for the surface without its Al atom and 3 F. For the surface without its Al atom and 3 F, with its other metal atoms free to change sites, DFT also relaxed a form that was found from another start. The vacancy was also searched without the limit on moves. More starts were then made from these states' forms and their relatives' (with other ligands, or more or fewer, on this slab or a like one), and most were first relaxed and ranked with a second learned potential. Such a start led DFT to the given form of [the surface without its Al atom and 3 F, with its other metal atoms free to change sites]. This record's counts and times leave out that ranking, and the starts that weren't kept. Molecules' shapes and spins were searched with the learned potential OrbMol-v2. DFT relaxed the lowest one or few of each, and its own lowest is given. A lower form may exist.", "crystal": "The bulk crystal is AlF₃ in the space group R-3c, relaxed in r²SCAN+rVV10, with a 5×5×5 mesh of k-points."}, "known_errors": ["This sort missed our check against the temperatures at which chlorosilanes and TiCl₄ begin to etch fluoride powders, which tests only an order. Over 17 cases, the energy of an atom's whole removal from one flat face in r²SCAN+rVV10 put 28 of 38 like pairs (74%) in the measured order, where the mark was 75% and chance gives 50%. Those cases rest on seven slabs, and no other ligand or sort of surface was tested.", "A search with twice the effort and another seed led DFT to a form of one of the changed surfaces over 0.1 eV lower in 11 of 46 repeated cases (by up to 1.33 eV). Those repeats were made without any deeper search. On halides, slabs with 1.5 to 2.1 times the atoms changed 12 cases' energies by 0.076 eV on average (2.1% of their mean size), and by at most 0.22. VASP, on the same structures and where it found the same total moments, changed 26 cases' energies by 0.035 eV on average (1.3% of their mean size), and by at most 0.18. A finer k-mesh changed 24 cases' energies by 0.007 eV on average (0.2% of their mean size), and by at most 0.08.", "With two or more ligands on the atom, one search alone can miss a far lower form. ", "Molecules and crystals passed our check of the changes between like cases, against measured or tabulated enthalpies, which include the vibrations that these energies lack. r²SCAN+rVV10's mean errors, with their shares of the enthalpies' mean size, were 0.17 eV (5%) for 19 sublimations of halides, 0.10 eV (9%) for 13 gaseous dimers and adducts, 0.31 eV (33%) for 9 gas reactions that each exchange two to four F for Cl (half of it from InF₃ alone) and 0.33 eV (35%) for 4 reactions that form gaseous acetylacetonates. In the first two groups its values mostly lie above the enthalpies. On r²SCAN+rVV10's structures the four shares were 4, 8, 50 and 52% in HSE06-D3(BJ); 11, 10, 39 and 46% in rev-vdW-DF2; 43, 42, 41 and 53% in RPBE; 4, 5, 35 and 24% in ωB97M-V.", "Energies are electronic ones, extrapolated to no smearing, with no zero-point, thermal or entropy terms and no spin–orbit coupling. They hold for this slab and coverage, and the slab's size wasn't varied for this case.", "These are differences between minima. No barrier was calculated, nor any decomposition of the ligands, and each gas is the one written molecule, though some would condense or form larger ones."], "values": [{"quantity": "energy to take up the last ligand from its acid", "definition": "[the starting surface] + Hacnac → [the surface with 1 acnac on its Al atom and 1 F fewer] + HF", "eV": {"r²SCAN+rVV10": -1.03, "HSE06-D3(BJ)": -0.97, "rev-vdW-DF2": -0.81, "RPBE": 0.25, "ωB97M-V": -1.1}, "agreement": "The 4 methods with dispersion agree on the sign, and span 0.29 eV, or 28% of r²SCAN+rVV10's value. RPBE, without dispersion, has the opposite sign to r²SCAN+rVV10."}, {"quantity": "energy for the atom to leave with its ligands", "definition": "[the surface with 1 acnac on its Al atom and 1 F fewer] → [the surface without its Al atom and 3 F] + AlF₂(acnac)", "eV": {"r²SCAN+rVV10": 5.71, "HSE06-D3(BJ)": 5.18, "rev-vdW-DF2": 4.68, "RPBE": 2.28, "ωB97M-V": 5.56}, "agreement": "The 4 methods with dispersion agree on the sign, and span 1.03 eV, or 18% of r²SCAN+rVV10's value. RPBE, without dispersion, has the same sign as r²SCAN+rVV10."}, {"quantity": "energy for the atom to leave as its plain halide", "definition": "[the starting surface] → [the surface without its Al atom and 3 F] + AlF₃", "eV": {"r²SCAN+rVV10": 5.76, "HSE06-D3(BJ)": 5.3, "rev-vdW-DF2": 4.82, "RPBE": 3.32, "ωB97M-V": 5.52}, "agreement": "The 4 methods with dispersion agree on the sign, and span 0.94 eV, or 16% of r²SCAN+rVV10's value. RPBE, without dispersion, has the same sign as r²SCAN+rVV10."}, {"quantity": "energy of the whole removal from this site", "definition": "[the starting surface] + Hacnac → [the surface without its Al atom and 3 F] + AlF₂(acnac) + HF", "eV": {"r²SCAN+rVV10": 4.68, "HSE06-D3(BJ)": 4.21, "rev-vdW-DF2": 3.87, "RPBE": 2.53, "ωB97M-V": 4.45}, "agreement": "The 4 methods with dispersion agree on the sign, and span 0.81 eV, or 17% of r²SCAN+rVV10's value. RPBE, without dispersion, has the same sign as r²SCAN+rVV10."}, {"quantity": "energy of the vacancy's healing", "definition": "[the surface without its Al atom and 3 F] → [the surface without its Al atom and 3 F, with its other metal atoms free to change sites]", "eV": {"r²SCAN+rVV10": -0.78, "HSE06-D3(BJ)": -0.61, "rev-vdW-DF2": -0.77, "RPBE": -0.86, "ωB97M-V": -0.8}, "agreement": "The 4 methods with dispersion agree on the sign, and span 0.19 eV, or 24% of r²SCAN+rVV10's value. RPBE, without dispersion, has the same sign as r²SCAN+rVV10."}, {"quantity": "energy of the whole removal from the bulk crystal", "definition": "[one Al atom's share of the bulk crystal] + Hacnac → AlF₂(acnac) + HF", "eV": {"r²SCAN+rVV10": 2.35, "HSE06-D3(BJ)": 2.04, "rev-vdW-DF2": 1.89, "RPBE": 1.02, "ωB97M-V": 2.18}, "agreement": "The 4 methods with dispersion agree on the sign, and span 0.46 eV, or 20% of r²SCAN+rVV10's value. RPBE, without dispersion, has the same sign as r²SCAN+rVV10."}], "notes": ["The energies of leaving and removal are to the vacancy at the atom's own site. Adding the energy of healing gives them once its neighbours have moved."], "states": {"about": "All of these are r²SCAN+rVV10's, unless a key names another method. An atom's number is its place in the cell, and a bonded neighbour is any atom within about 1.3 times the sum of the covalent radii. A slab's gap and edges are those of the whole thin slab at its k-points, surface states and underside included, so they aren't the material's own. Where a molecule has no bound empty level, its LUMO is a state of its box. The dipole is the whole cell's, and is positive where its positive end is on top. Numbers differ from state to state. Positions are those of the reacting atom, its ligands and their bonded neighbours, or of the atoms around a vacancy, with the vacuum along +z.", "each": [{"state": "the starting surface", "formula": "Al₄₈F₁₄₄", "bonded_neighbours_Å": {"Al18": "F178 1.66, F65 1.84, F117 1.84, F105 1.85, F104 1.86, F61 1.90"}, "bonds_that_tie_it_to_the_surface_Å": {"Al18": [1.84, 1.84, 1.85, 1.86, 1.9]}, "bader_charges_e": {"Al18": 2.66}, "gap_eV": {"r²SCAN+rVV10": 6.76, "HSE06-D3(BJ)": 8.2}, "band_edges_from_the_vacuum_eV": {"r²SCAN+rVV10": {"highest_filled": -10.18, "lowest_empty": -3.42}, "HSE06-D3(BJ)": {"highest_filled": -11.37, "lowest_empty": -3.17}}, "dipole_e_Å": 0.0, "positions_Å": "Al18 10.82 0.39 14.92; F61 11.07 0.01 13.07; F65 12.62 0.09 15.10; F104 11.20 2.14 14.41; F105 9.06 0.62 14.42; F117 10.52 -1.41 15.13; F178 10.53 0.81 16.50"}, {"state": "the surface with 1 acnac on its Al atom and 1 F fewer", "formula": "Al₄₈C₅H₈NOF₁₄₃", "other_starts_relaxed_by_dft_lie_higher_by_eV": [0.14, 0.16, 0.16], "bonded_neighbours_Å": {"Al18": "O192 1.75, F105 1.79, F65 1.84, F117 1.84, F104 1.86, F61 1.88"}, "bonds_that_tie_it_to_the_surface_Å": {"Al18": [1.79, 1.84, 1.84, 1.86, 1.88]}, "ligands'_bonds_to_metal_atoms_Å": ["acnac: O192–Al18 1.75, N198–Al17 1.93"], "rise_from_its_starting_place_Å": -0.06, "bader_charges_e": {"Al18": 2.66, "O192": -1.4, "N198": -1.46, "sum over the ligands": -0.78}, "gap_eV": {"r²SCAN+rVV10": 3.71, "HSE06-D3(BJ)": 4.59}, "band_edges_from_the_vacuum_eV": {"r²SCAN+rVV10": {"highest_filled": -6.45, "lowest_empty": -2.74}, "HSE06-D3(BJ)": {"highest_filled": -6.96, "lowest_empty": -2.37}}, "dipole_e_Å": 1.2, "positions_Å": "Al17 7.42 0.36 14.78; Al18 10.83 0.40 14.85; F61 11.14 -0.01 13.05; F65 12.62 0.09 15.10; F104 11.24 2.15 14.38; F105 9.14 0.67 14.33; F117 10.52 -1.39 15.13; O192 10.55 0.82 16.53; C193 10.03 1.81 17.21; C194 10.96 2.96 17.50; C195 8.79 1.79 17.76; C196 7.89 0.68 17.72; C197 7.17 0.35 18.99; N198 7.66 -0.03 16.65; H199 11.63 2.71 18.33; H200 11.67 3.13 16.67; H201 10.43 3.88 17.75; H202 8.54 2.59 18.45; H203 7.86 0.33 19.84; H204 6.44 1.14 19.19; H205 6.64 -0.60 18.92; H206 7.12 -0.87 16.87"}, {"state": "Hacnac", "formula": "C₅H₉NO", "bonded_neighbours_Å": {"H1": "N8 1.02"}, "bader_charges_e": {"H1": 0.51, "O2": -1.21, "N8": -1.28}}, {"state": "HF", "formula": "HF", "bonded_neighbours_Å": {"H1": "F2 0.92"}, "bader_charges_e": {"H1": 0.72, "F2": -0.72}}, {"state": "the surface without its Al atom and 3 F", "formula": "Al₄₇F₁₄₁", "other_starts_relaxed_by_dft_lie_higher_by_eV": [0.15, 0.2, 0.44], "bonded_neighbours_Å": {"F102": "Al17 1.64", "F60": "Al3 1.68", "F101": "Al16 1.64", "F114": "Al28 1.64", "F64": "Al46 1.64", "Al28": "F114 1.64, F96 1.77, F78 1.77, F134 1.78, F180 1.89", "Al16": "F101 1.64, F174 1.75, F99 1.76, F98 1.80, F100 1.91", "Al35": "F90 1.72, F100 1.73, F103 1.73, F145 1.81, F176 1.81"}, "gap_eV": {"r²SCAN+rVV10": 6.41, "HSE06-D3(BJ)": 7.8}, "dipole_e_Å": 0.45, "positions_Å": "Al16 10.98 3.91 14.67; Al28 10.68 -3.07 14.68; Al35 7.49 3.81 14.68; F60 11.13 -0.07 12.99; F64 13.54 -0.17 16.00; F101 11.34 2.49 15.40; F102 8.86 0.47 15.27; F114 10.93 -2.30 16.10"}, {"state": "AlF₂(acnac)", "formula": "AlC₅H₈NOF₂", "bonded_neighbours_Å": {"Al1": "F3 1.65, F2 1.65, O4 1.78, N10 1.88"}, "bader_charges_e": {"Al1": 2.59, "F2": -0.89, "F3": -0.89, "O4": -1.36, "N10": -1.45}, "homo_lumo_gap_eV": {"r²SCAN+rVV10": 3.77, "HSE06-D3(BJ)": 4.58}, "positions_Å": "Al1 7.26 10.91 7.54; F2 6.04 11.88 8.07; F3 7.81 11.25 6.01; O4 8.60 10.83 8.71; C5 9.02 9.81 9.37; C6 10.17 10.07 10.28; C7 8.46 8.54 9.28; C8 7.36 8.21 8.45; C9 6.84 6.81 8.50; N10 6.77 9.10 7.67; H11 9.89 10.85 11.00; H12 10.50 9.18 10.81; H13 11.00 10.48 9.69; H14 8.88 7.75 9.88; H15 6.14 6.72 9.33; H16 6.32 6.55 7.58; H17 7.64 6.10 8.67; H18 6.00 8.70 7.14"}, {"state": "AlF₃", "formula": "AlF₃", "bonded_neighbours_Å": {"Al1": "F4 1.63, F3 1.63, F2 1.63"}, "bader_charges_e": {"Al1": 2.6, "F4": -0.87}}, {"state": "the surface without its Al atom and 3 F, with its other metal atoms free to change sites", "formula": "Al₄₇F₁₄₁", "other_starts_relaxed_by_dft_lie_higher_by_eV": [0.31, 0.48, 0.61, 0.78, 0.84], "bonded_neighbours_Å": {"F64": "Al46 1.63", "Al46": "F64 1.63, F144 1.77, F167 1.80, F103 1.81, F60 1.89", "F103": "Al16 1.78, Al46 1.81", "F60": "Al3 1.78, Al46 1.89", "F115": "Al28 1.64", "Al47": "F173 1.66, F157 1.76, F78 1.77, F164 1.79, F169 1.84", "Al17": "F149 1.77, F105 1.78, F104 1.82, F143 1.90, F136 1.93, F150 1.97", "Al34": "F177 1.63, F175 1.81, F162 1.82, F180 1.83, F149 1.84"}, "gap_eV": {"r²SCAN+rVV10": 6.68, "HSE06-D3(BJ)": 8.1}, "dipole_e_Å": 0.27}]}, "run_times": ["r²SCAN+rVV10 relaxation in our DFT code, with the learned potential PET-MAD choosing the steps, 15 runs (188 to 206 atoms): 61 to 932 s each on 16 vCPUs (AMD EPYC, AMD EPYC 9755, Intel Xeon).", "r²SCAN+rVV10 single point in our DFT code, with a search for lower electronic states, 15 runs (188 to 206 atoms): 74 to 258 s each on 16 vCPUs (AMD EPYC, AMD EPYC 9755, Intel Xeon).", "search for low forms with the learned potential PET-MAD and D3(BJ), 5 runs (188 to 206 atoms): 2,370 to 5,615 s each on 16 vCPUs (AMD EPYC, Intel Xeon).", "search for low forms with the learned potential PET-MAD and D3(BJ) (192 atoms): 3,108 s on 32 vCPUs (Intel Xeon).", "rev-vdW-DF2 single point in our DFT code, with a search for lower electronic states, 4 runs (188 to 206 atoms): 55 to 153 s each on 16 vCPUs (AMD EPYC, AMD EPYC 9755, Intel Xeon 6975P-C).", "RPBE single point in our DFT code, with a search for lower electronic states, 4 runs (188 to 206 atoms): 40 to 192 s each on 16 vCPUs (AMD EPYC, AMD EPYC 9755, Intel Xeon).", "HSE06-D3(BJ) single point in our DFT code, with a search for lower electronic states (192 atoms): 16 s on one H200.", "ωB97M-V single point in our DFT code, with a search for lower electronic states (192 atoms): 45 s on one H200.", "HSE06-D3(BJ) single point in our DFT code, with a search for lower electronic states, 3 runs (188 to 206 atoms): 20 to 26 s each on one H100.", "ωB97M-V single point in our DFT code, with a search for lower electronic states, 3 runs (188 to 206 atoms): 45 to 59 s each on one H100.", "search for a molecule's low forms with the learned potential OrbMol-v2, 4 runs (2 to 18 atoms): 16 to 68 s each on 8 vCPUs (AMD EPYC, Intel Xeon).", "r²SCAN+rVV10 relaxation of a molecule in our DFT code, with the learned potential OrbMol-v2 choosing the steps, 4 runs (2 to 18 atoms): 12 to 68 s each on 16 vCPUs (AMD EPYC, Intel Xeon).", "r²SCAN+rVV10 single point of a molecule in our DFT code, with a search for lower electronic states, 4 runs (2 to 18 atoms): 29 to 140 s each on 8 vCPUs (AMD EPYC, Intel Xeon).", "rev-vdW-DF2 single point of a molecule in our DFT code, with a search for lower electronic states, 4 runs (2 to 18 atoms): 18 to 318 s each on 8 vCPUs (AMD EPYC, Intel Xeon).", "RPBE single point of a molecule in our DFT code, with a search for lower electronic states, 4 runs (2 to 18 atoms): 9 to 197 s each on 8 vCPUs (AMD EPYC, Intel Xeon).", "HSE06-D3(BJ) single point of a molecule in our DFT code, with a search for lower electronic states (16 atoms): 19 s on one H200.", "ωB97M-V single point of a molecule in our DFT code, with a search for lower electronic states (16 atoms): 20 s on one H200.", "HSE06-D3(BJ) single point of a molecule in our DFT code, with a search for lower electronic states, 2 runs (2 to 4 atoms): 19 to 20 s each on 8 vCPUs (AMD EPYC).", "ωB97M-V single point of a molecule in our DFT code, with a search for lower electronic states, 2 runs (2 to 4 atoms): 63 to 66 s each on 8 vCPUs (AMD EPYC).", "HSE06-D3(BJ) single point of a molecule in our DFT code, with a search for lower electronic states (18 atoms): 53 s on 16 vCPUs (Intel Xeon 6975P-C).", "ωB97M-V single point of a molecule in our DFT code, with a search for lower electronic states (18 atoms): 131 s on 16 vCPUs (AMD EPYC).", "r²SCAN+rVV10 single point of the bulk crystal in our DFT code, with a search for lower electronic states (8 atoms): 4 s on 16 vCPUs (AMD EPYC).", "rev-vdW-DF2 single point of the bulk crystal in our DFT code, with a search for lower electronic states (8 atoms): 4 s on 16 vCPUs (AMD EPYC).", "RPBE single point of the bulk crystal in our DFT code, with a search for lower electronic states (8 atoms): 3 s on 16 vCPUs (AMD EPYC).", "HSE06-D3(BJ) single point of the bulk crystal in our DFT code, with a search for lower electronic states (8 atoms): 42 s on 16 vCPUs (AMD EPYC).", "ωB97M-V single point of the bulk crystal in our DFT code, with a search for lower electronic states (8 atoms): 23 s on one H200."]}